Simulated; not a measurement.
{"fragment": "AlI3", "formula": "AlI3", "covered_by": "F*, 24 in the cell, or 17.5 a nm²", "face": "γ-TiAl(110)", "about": "Part of a network of reactions for the thermal atomic layer deposition of TiAl on itself. The slab was cut from the crystal at rev-vdW-DF2's lattice (a = 2.808, c = 4.064 Å), and is 8.4 Å thick, with its lowest 57% of atoms held and Al outermost. Its indices are those of the usual four-atom cell, whose a is √2 times that one. In rev-vdW-DF2 it had the lowest surface energy, by only 1 to 3%, of 8 endings of 5 low-index faces that aren't polar, each in its smallest cell, at chemical potentials midway between those of the film's equilibria with its two neighbouring solids. In rev-vdW-DF2's tests of this slab with Cl, CO and an adatom, a finer k-mesh than the energies' moved an energy of adsorption by up to 0.02 eV (1.3%), a wider cell (where the site was the same) by 0.02 eV (1.4%), and more held layers by 0.09 eV (6.0%), where the percentages are of those energies' mean size. The film is taken to be this form of the crystal, though it may grow in another, or be amorphous. The clean slab has no moment in rev-vdW-DF2, but r²SCAN+rVV10 has a magnetic state that is 5 meV an atom lower, which isn't used.", "method": "Plane-wave PAW DFT in our DFT code. rev-vdW-DF2 made the structures and vibrations, from starts that learned potentials proposed, and r²SCAN+rVV10, optB88-vdW and RPBE are single points on those structures. optB88-vdW is close kin to rev-vdW-DF2, so their agreement shows little. RPBE has no dispersion, so it binds large fragments too weakly, to the slab and to each other. A star marks what is adsorbed. Energies are electronic, with no zero-point energy unless they say so. PET-MAD ran with D3 dispersion. The slab is Al48Ti36, with its lowest 48 atoms held, in a cell of 1.37 nm² by 27.5 Å, with a dipole correction. Its k-mesh is 2×2 shifted for structures and 3×3 for energies, which are extrapolated from a Gaussian smearing of 0.2 eV. Each energy had a search for lower electronic states. rev-vdW-DF2's also tested for a magnet, and the other methods have spin only where it found one. In a bond or a structure the slab's atoms are marked (s) and the layer's (l), and z is from the slab's highest atom under the layer alone. Atoms count as bonded within 1.22 times the sum of their covalent radii plus 0.1 Å, and hollows of different stacking aren't told apart. Wavenumbers are with the slab held still, so by the reduced mass the stretch of a bond to one of its atoms is too low, by up to about half where that atom is much the lighter. The layer is held still too, so the stretch of a heavy atom's bond to one of its light atoms can be several times too low. The layer's copies are spectators, and whatever the equation names is added to them. Every structure has that same count, which stay whole on the slab but are arranged anew, and its energy is taken against the layer alone, as its own search arranged it, which needn't be the lowest way. What is added can squeeze the spectators into the rest of a small cell, which can cost more than on a wide face at this coverage. Only a metal atom that is added, bare or in a complex, may bond to spectators, and not if one of its ligands is their like. Any other bond to one counts as another species, and so as another step. Whether such a layer would form, or last at a process's temperature, isn't tested here.", "the_layer_alone_in_rev-vdW-DF2": {"copies_by_their_bonds": {"F to 2 Al": 16, "F to 1 Al and 2 Ti": 8}, "copies_under_a_slab_atom": 2, "it_rebuilds_the_face": "It moves atoms of the slab by up to about 1.3 Å."}, "known_errors": ["Against 9 binding energies of H, O and small molecules on Ru, Rh and Ir, derived from measurements, the mean absolute error was 0.33 eV (29% of the mean size) in rev-vdW-DF2, 0.49 (43%) in r²SCAN+rVV10, 0.33 (29%) in optB88-vdW and 0.29 (25%) in RPBE. In rev-vdW-DF2, all of them were too strong. RPBE's error is mostly that of NH₃ and two alkanes, which it binds too weakly or not at all. In rev-vdW-DF2, 7 differences between them of over 0.2 eV (0.61 on average) were 25% off, and 100% had the right sign. So rev-vdW-DF2 missed our pass mark (0.2 eV and 25%, with differences under 50% off and 85% right in sign). Trends between faces are barely tested. No measured case had a halogen, a precursor or a large ligand, or was on Mo or a compound.", "In all 26 whole reactions that were checked against tabulated enthalpies (of metal halides, carbonyls and RuO₄), all four methods put the way from the gaseous precursor to the film too far uphill, by a mean 1.6 to 1.9 eV a molecule (47% to 57% of the mean size). Their spread doesn't show this error, and how it's shared among the steps is unknown.", "That check is of clean faces. Among spectators only two values were checked, water's binding among O on Ru and CO's barrier to burning among O on Rh (with 0.44 of a layer, against the measured 0.5), and the mean absolute error was 0.18 eV (20% of the mean size) in rev-vdW-DF2, 0.33 (37%) in r²SCAN+rVV10, 0.18 (21%) in optB88-vdW and 0.27 (30%) in RPBE. These are too few for a pass.", "A lower arrangement may exist. A fragment that is no step's reactant has seldom had such a start.", "Of 161 random states and tops on covered faces, a search twice as long from another seed found one lower by over 0.1 eV for 29 (18%), by 1.12 eV at most, and only a higher one for 25. It found one for 1 of the 2 that had none.", "In 14 random cases with no spin in the narrower cells, VASP's r²SCAN+rVV10 gave the saddles' heights over their two ends within 0.008 eV of this program's on average (1.0% of their mean size), and 0.04 eV at worst."], "search": "The learned potential PET-MAD relaxed 112 starts, and then 96 changes to the lowest. The starts brought the free molecule down onto the layer or into a hole in it, or took its poses from the clean face, so a lower form may lie behind a barrier. Some were set aside, as one of the slab's atoms left its site (47 starts); it broke up (2 starts); a spectator rose out of contact with the slab (1 start). Another learned potential relaxed the lowest again. DFT relaxed 7 of the proposed structures.", "reaction": "AlI3(g) → AlI3*", "its_energy_eV": {"covered": {"rev-vdW-DF2": -1.12, "r²SCAN+rVV10": -1.21, "optB88-vdW": -1.5, "RPBE": -0.43, "range": "1.07 eV, 100% of their mean size (0.38 eV without RPBE)", "signs": "agree"}}, "in_rev-vdW-DF2": {"bonded": "I to 1 Al; Al to a spectator's F", "bonds_to_the_slab_Å": {"I3–Al(s)": [2.73]}, "own_bonds_Å": {"Al1–I2": 2.48, "Al1–I3": 2.71, "Al1–I4": 2.48}, "bader_charge_e": 0.17, "bader_charges_e": {"Al1": 2.2, "I2": -0.68, "I3": -0.68, "I4": -0.66}, "work_function_eV": {"the_layer_alone": 4.82, "with_it": 4.92}, "to_the_nearest_spectators_Å": ["Al1–F(l) 1.80", "I3–F(l) 3.31", "I4–F(l) 3.63"], "structure_Å": "Al1 0.00 0.00 3.49; I2 -0.88 -1.48 5.27; I3 2.50 -0.87 2.94; I4 0.01 2.47 3.64; Al(s) 2.53 -0.76 0.21; F(l) -0.90 -0.42 1.99; F(l) 2.09 1.00 0.24; F(l) 1.90 3.70 0.80"}, "notes": ["On the clean face it relaxed to AlI2* + I*."], "doubts": ["Some of these results are doubtful; see the notes after them."], "notes_on_the_results": {"doubts": ["AlI3*, with the layer, moves an atom of the slab by about 1.62 Å, so it doesn't simply lie on the face as that was cut.", "On PET-MAD 17 of 112 starts of AlI3* broke up, so it may split where it reaches the slab, as most of those starts put it in a ready hole in the layer. Its state is only the lowest that stayed whole."]}, "run_times": ["a search for a fragment's layers with the learned potential PET-MAD (116 atoms): 7,707 s on 16 vCPUs (AMD EPYC).", "anneals by molecular dynamics, and relaxations with a learned potential, and not DFT (108 atoms): 77 s on one shared H100.", "relaxations with a learned potential, and not DFT, 2 runs (108 to 112 atoms): 2 s each on one shared H100.", "rev-vdW-DF2 relaxation of a slab in our DFT code, 12 runs (108 to 112 atoms): 66 to 583 s each on 16 vCPUs (AMD EPYC, Intel Xeon).", "rev-vdW-DF2 single point on a slab in our DFT code, with a search for lower electronic states, 5 runs (108 to 112 atoms): 22 to 1,550 s each on 16 vCPUs (AMD EPYC, Intel Xeon).", "a search for a fragment's poses with the learned potential PET-MAD (88 atoms): 600 s on 16 vCPUs (AMD EPYC).", "a search for a fragment's poses among spectators with the learned potential PET-MAD (112 atoms): 1,136 s on 16 vCPUs (AMD EPYC).", "r²SCAN+rVV10 single point on a slab in our DFT code, with a search for lower electronic states, 2 runs (108 to 112 atoms): 353 to 893 s each on 16 vCPUs (Intel Xeon).", "optB88-vdW single point on a slab in our DFT code, with a search for lower electronic states, 2 runs (108 to 112 atoms): 52 to 234 s each on 16 vCPUs (AMD EPYC, Intel Xeon).", "RPBE single point on a slab in our DFT code, with a search for lower electronic states, 2 runs (108 to 112 atoms): 46 to 73 s each on 16 vCPUs (AMD EPYC, Intel Xeon).", "rev-vdW-DF2 force constants of an adsorbate by finite differences in our DFT code (112 atoms): 404 s on 16 vCPUs (AMD EPYC)."]}